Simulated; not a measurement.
{"formula": "SnNb2O6", "space_group": "C2/c", "property": "spin–orbit splittings at the band edges", "method": {"name": "r²SCAN with spin–orbit coupling", "program": "dft", "known_error": "In our tests on 11 semiconductors with no atom heavier than tellurium, r²SCAN's split-off energies were typically 5% under the measured ones (in Carrier and Wei, arXiv:cond-mat/0403409), while its gaps are usually too narrow, and its spin splittings have had only one test against measurement (Sakano et al., arXiv:1205.3005)."}, "notes": ["The bands, and so the gap, were made self-consistent with spin–orbit coupling, with no atom moved.", "The crystal has an inversion, which with time reversal keeps every level twofold, so no band's spins are split.", "Coordinates of k are in the reciprocal axes of the conventional cell.", "The remaining notes are on the crystal's structure and ground state.", "The gap in r²SCAN is typically 20 to 30% too narrow, by our tests."], "structure": {"cell": {"a": 17.168, "b": 4.892, "c": 5.586, "beta": 91.39}, "sites": [["Sn", "4e", 0, 0.2273, 0.25], ["Nb", "8f", 0.1699, 0.2407, 0.6749], ["O", "8f", 0.0729, 0.0804, 0.5929], ["O", "8f", 0.1435, 0.4602, 0.9269], ["O", "8f", 0.2191, 0.0609, 0.3508]], "relaxed_in": "r²SCAN", "starting_structure": "a measured one from the Crystallography Open Database"}, "values": {"r²SCAN_gap_without_the_coupling_eV": 1.93, "r²SCAN_gap_with_the_coupling_eV": 1.92, "valence_top_at": "zone-boundary point k = (1, 0, 0)", "conduction_bottom_at": "near k = (1.01, 0.28, −0.16)", "valence_spin_splitting_meV": 0, "valence_spin_splitting_coefficient_α_eV_Å": 0, "conduction_spin_splitting_meV": 0, "conduction_spin_splitting_coefficient_α_eV_Å": 0}, "measured": ["Measured: band gap 2.4 eV.", "Measured: optical gap 2.3 eV (powder, diffuse reflectance)."], "ground_state": {"method": "r²SCAN", "program": "dft", "energy_above_hull_meV_per_atom": 0, "magnetic_order": "none"}, "notes_on_the_results": {"notes": ["Without the coupling, neither edge is a threefold level that lies clear of the other bands, so no split-off energy is given."]}, "run_times": {"this_property": ["r²SCAN+SOC single point with band energies (18 atoms, 36 k-points, with a search for the band edges): 8.6 min on 16 vCPUs (AMD EPYC)."]}}